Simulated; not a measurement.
{"formula": "Mn5FeRh6", "space_group": "Immm", "property": "relaxed structure and formation energy", "method": {"name": "r²SCAN", "program": "dft", "known_error": "On magnetic metals in our tests, it missed measured formation enthalpies by 0.08 eV per atom and volumes by 2% on average. Its competing phases and elements may have used any of our builds. Put on one zero, their energies agreed within 0.13 meV per atom in nine of ten, but about one magnetic run in fifty ended in another state."}, "notes": ["A learned potential took the relaxation's first steps, and DFT finished it. No distortion of lower symmetry was looked for, except any that an order of spins or orbitals brings, so the crystal may be unstable against one.", "The hull is built from a list of measured and predicted phases of these elements, in the same method. Most of those were relaxed by a learned potential and then loosely by DFT, which in a few left the potential's cell as it was.", "In our tests the cohesive energies of 22 transition metals missed by 0.4 eV per atom on average, and a compound carries its elements' errors in proportion.", "The states at the Fermi level are averaged over about 0.1 eV.", "A label such as Mn1 counts that element's sites, in the structure's order.", "The formation energy is relative to antiferromagnetic δ-Mn (lower in r²SCAN than its usual form), ferromagnetic bcc Fe and fcc Rh.", "Our list of phases has no other structure of this formula, so none was compared.", "r²SCAN puts the magnetic metals Cr, Fe and Co too low in energy beside many of their compounds, so one that has been made can seem unstable, most of all where that element is among its competing phases. In our tests, the formation energies of CoSb, Co₂P, Zr₂Co, HfCo₂, FeGe, FeSi and Cr₃Si lay about 0.1 to 0.2 eV per atom above measured ones, but those of Pt's alloys with Cr or Fe (CrPt₃, FePt, FePt₃ and Fe₃Pt) lay about as far below.", "The calculation leaves out spin–orbit coupling, which is strong on Rh, and can change or remove the moments, and with them the order and any gap.", "r²SCAN can give a metal moments that are too large, or that the real one lacks, and can choose the wrong order.", "r²SCAN's large moments on Mn made several metals' volumes over 5% too large in our tests."], "caution": "Some of these results are doubtful; see the notes after them.", "structure": {"cell": {"a": 4.238, "b": 6.182, "c": 12.748}, "sites": [["Mn", "2a", 0, 0, 0], ["Mn", "4i", 0, 0, 0.3311], ["Mn", "4j", 0.5, 0, 0.1651], ["Fe", "2d", 0.5, 0, 0.5], ["Rh", "4h", 0, 0.2433, 0.5], ["Rh", "8l", 0, 0.2534, 0.1659]], "relaxed_in": "r²SCAN", "before_relaxation": {"source": "a guess, made by putting other elements into another crystal's structure, and relaxing or resizing it with learned potentials", "space_group": "Immm", "cell": {"a": 4.269, "b": 6.061, "c": 12.808}, "sites": [["Mn", "2a", 0, 0, 0], ["Mn", "4i", 0, 0, 0.3308], ["Mn", "4j", 0.5, 0, 0.1657], ["Fe", "2d", 0.5, 0, 0.5], ["Rh", "4h", 0, 0.2438, 0.5], ["Rh", "8l", 0, 0.2529, 0.1648]]}}, "values": {"formation_energy_eV_per_atom": -0.405, "energy_above_hull_meV_per_atom": 0, "cohesive_energy_eV_per_atom": 4.86, "band_gap_eV": 0.0, "states_at_fermi_level_per_eV_per_atom": 0.5, "unenhanced_sommerfeld_coefficient_mJ_per_K2_per_mol_of_atoms": 1.17, "density_g_per_cm3": 9.43, "volume_Å3_per_atom": 13.91, "magnetic_order": "antiferromagnetic", "kind_of_order_is_decided_in_this_method": true, "net_moment_μB_per_formula_unit": 0.0, "dimensions_of_bonding": 3, "is_polar": false, "nearest_neighbours_Å": {"Fe–Rh": 2.6, "Mn–Rh": 2.61}, "neighbours": {"Mn1": "8 Rh (4 at 2.63 and 4 at 2.65 Å) and 4 Mn at 2.99 Å", "Mn2": "8 Rh (4 at 2.61, 2 at 2.62 and 2 at 2.63 Å), 4 Mn (2 at 2.99 and 2 at 3.09 Å) and 2 Fe at 3.02 Å", "Mn3": "8 Rh at 2.64 Å and 6 Mn (4 at 2.99 and 2 at 3.09 Å)", "Fe": "8 Rh (4 at 2.60 and 4 at 2.61 Å) and 6 Mn (4 at 3.02 and 2 at 3.09 Å)", "Rh1": "2 Fe at 2.60 Å, 6 Mn (2 at 2.63, 2 at 2.64 and 2 at 2.65 Å) and 5 Rh (4 at 2.99 and 1 at 3.01 Å)", "Rh2": "1 Fe at 2.61 Å, 7 Mn at 2.61 to 2.64 Å and 6 Rh at 2.99 to 3.13 Å"}, "lowest_mixture_of_other_formulas": [{"formula": "Mn3FeRh4", "space_group": "Pmmm", "share_of_atoms": 0.667, "formation_energy_eV_per_atom": -0.393, "structure_is_by_analogy": true}, {"formula": "MnRh", "space_group": "Pm-3m", "share_of_atoms": 0.333, "formation_energy_eV_per_atom": -0.42, "structure_is_from": "the Materials Project"}], "energy_above_that_mixture_meV_per_atom": -3}, "notes_on_the_results": {"notes": ["The relaxed crystal is itself among the listed phases, one built by analogy with a form of Mg₅FeRh₆.", "Against the structure on which the magnetic orders were first compared, the lowest one's relaxation strains the crystal by up to 2.3%."]}, "run_times": {"relaxation_and_ground_state": ["The learned potential PET-OMat, first guess at the structure, which DFT may not use (12 atoms): 8 s on 4 vCPUs (AMD EPYC).", "r²SCAN single point, 10 runs (12 atoms, spin-polarised): from 19 s (72 k-points) to 32 s (243 k-points, light settings) on 4 vCPUs (Intel Xeon), summing to 4.6 min.", "r²SCAN single point, 27 runs (spin-polarised): from 12 s (12 atoms, 400 k-points, light settings) to 2.0 min (24 atoms, 216 k-points, light settings) on 16 vCPUs, summing to 22 min.", "r²SCAN relaxation, 3 runs (spin-polarised): from 23 s (24 atoms, 120 k-points, 6 steps) to 3.5 min (48 atoms, 60 k-points, 10 steps) on 16 vCPUs, summing to 4.2 min.", "r²SCAN single point with band energies (24 atoms, 270 k-points, bands at 130 k-points, spin-polarised): 2.0 min on 16 vCPUs (Intel Xeon).", "Together these used 7.8 vCPU-hours."]}}